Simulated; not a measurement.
{"formula": "Cs2TiGe3O9", "space_group": "P6_3/m", "property": "dielectric response", "method": {"name": "r²SCAN perturbation theory, at 0 K", "program": "dft", "known_error": "In our tests against measurements, in r²SCAN, electronic permittivities under 5, in transition metals' compounds, were typically 10% off (4 crystals), and static ones under 20 were 4% off (85, mostly measured at room temperature)."}, "notes": ["The indices and the reflectance, at normal incidence, hold well below the gap and above the vibrations, and the polarisability is by Clausius and Mossotti's relation. A single permittivity is a mean over directions, and the single index and the reflectance follow from the mean electronic permittivity. The principal indices are listed lowest first, and the birefringence is their spread.", "Tensors have x along a and y in the plane of a and b, and a Born tensor is that of the atom at its site's listed position, with a row for each direction of the field. An element's sites are numbered in the structure's order.", "The listed frequencies are harmonic, at Γ and transverse, with each degenerate set given once. Stability away from Γ wasn't calculated.", "The remaining notes are on the crystal's structure and ground state.", "In a wide-gap oxide of Ti, V, Nb, Ta, Mo or W, the gap in r²SCAN is typically 0 to 15% below the measured edge of absorption, by our tests."], "structure": {"cell": {"a": 7.219, "c": 10.425}, "sites": [["Cs", "4f", "1/3", "2/3", 0.0573], ["Ti", "2b", 0, 0, 0], ["Ge", "6h", 0.3694, 0.1398, 0.25], ["O", "6h", 0.4948, 0.4226, 0.25], ["O", "12i", 0.0339, 0.7962, 0.6077]], "relaxed_in": "r²SCAN", "starting_structure": "a measured one from the Crystallography Open Database"}, "values": {"static_permittivity": 11.8, "electronic_permittivity": 3.48, "ionic_permittivity": 8.33, "refractive_index": 1.87, "principal_refractive_indices": [1.832, 1.832, 1.932], "birefringence": 0.1, "reflectance_below_the_gap": 0.091, "electronic_polarisability_Å3_per_formula_unit": 25.4, "static_permittivity_tensor": [[11.1, 0, 0], [0, 11.1, 0], [0, 0, 13.2]], "electronic_permittivity_tensor": [[3.36, 0, 0], [0, 3.36, 0], [0, 0, 3.73]], "born_charges_e": [{"site": "Cs", "mean": 1.38, "tensor": [[1.5, 0.01, 0], [-0.01, 1.5, 0], [0, 0, 1.12]]}, {"site": "Ti", "mean": 5.98, "tensor": [[5.49, -0.72, 0], [0.72, 5.49, 0], [0, 0, 6.94]]}, {"site": "Ge", "mean": 3.71, "tensor": [[3.77, 0.83, 0], [0.32, 3.38, 0], [0, 0, 3.97]]}, {"site": "O1", "mean": -2.04, "tensor": [[-1.71, -0.73, 0], [-0.53, -3.02, 0], [0, 0, -1.38]]}, {"site": "O2", "mean": -2.29, "tensor": [[-2.08, 0.78, -1.0], [0.7, -1.97, 0.79], [-1.04, 0.91, -2.83]]}], "infrared_active_frequencies_cm-1": [83, 86, 163, 176, 238, 239, 309, 331, 381, 435, 496, 742, 746, 883], "permittivity_that_each_adds": [1.22, 0.26, 0.3, 0.03, 2.05, 1.88, 0.25, 0.25, 0.77, 0.01, 0.36, 0.46, 0.49, 0.0], "other_optical_frequencies_cm-1": [58, 64, 66, 68, 77, 79, 86, 117, 121, 125, 132, 136, 153, 175, 184, 205, 222, 227, 240, 258, 271, 294, 297, 302, 358, 359, 377, 387, 416, 430, 440, 458, 485, 491, 496, 750, 777, 778, 778, 779, 855, 878, 921, 954], "highest_polar_longitudinal_frequency_cm-1": 891}, "ground_state": {"method": "r²SCAN", "program": "dft", "energy_above_hull_meV_per_atom": 0, "magnetic_order": "none"}, "notes_on_the_results": {"notes": ["Of the 8.33 that the ions add to the mean permittivity, 2.05 comes from the vibration at 238 cm⁻¹ (kinetic energy 55% O and 38% Ge), 1.88 from that at 239 cm⁻¹ (76% O and 21% Ti) and 1.22 from that at 83 cm⁻¹ (60% Cs, 23% Ge and 14% O). The polar vibrations' mean frequency, weighted by what each adds and taken over inverse squares, is 164 cm⁻¹.", "The lowest optical vibration's kinetic energy is 97% Cs, and the highest one's 86% O and 14% Ge.", "The structure's symmetry forbids piezoelectricity."]}, "run_times": {"this_property": ["r²SCAN DFPT Γ-point phonons, permittivity and Born charges with their ground state (30 atoms, 48 k-points, further k-points of its own for the field's response): 90 s on 16 vCPUs (AMD EPYC)."]}}